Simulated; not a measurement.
{"material": "amorphous Al₄₅Si₃₀Y₂₅ oxide", "nominal_atomic_percent": {"Al": 16.98, "O": 62.26, "Si": 11.32, "Y": 9.43}, "how_its_cells_were_made": "The learned potential PET-MAD-S 1.6 cooled 6 melts of about 98 atoms (starting temperature 3700 to 4200 K) at 82 to 93 K/ps, with its pressure corrected to DFT's, to 45% of their starting temperature, and then to 300 K in a few ps. VASP, in r²SCAN+rVV10 without spin, then relaxed each glass's atoms and volume at 0 K. Springs kept the hot anions from pairing. So fast a quench leaves more disorder than a real glass has, and the composition may really crystallise or unmix.", "cells": 6, "density": {"method": "The volume that VASP's r²SCAN+rVV10 gave after the learned potential's quench.", "known_error": "It was 4% from the measured density (root mean square) in 45 oxide glasses and dense films.", "g_per_cm3": 3.47}, "thermal_conductivity": {"method": "Calculated by the harmonic theory of Allen and Feldman, in r²SCAN+rVV10 without spin, by our plane-wave PAW DFT code. That relaxed each cell's atoms again at its volume, to 0.003 eV/Å, and found its force constants by perturbation theory, at 500 eV and Γ. They were interpolated to 4×4×4 wavevectors, with the long-ranged forces of the Born charges. A mode's diffusivity sums its couplings to the others by the heat flux, and we gave that sum's delta function a Gaussian's standard deviation of 1.4 meV, which is four spacings of the lower half of the modes. The modes have Bose–Einstein statistics, and the structure is frozen at every temperature. Anharmonicity, the long free paths of sound waves, any electrons' heat and a film's interfaces are left out.", "known_error": "It usually reads low, and it failed its check on films. For about 55 bulk oxide glasses at room temperature, it gave a median 0.8 of the measured value, and 0.65 to 1.1 for eight in ten. About a quarter of those were measured as diffusivities, which we multiplied by our own heat capacities. For 19 oxide and nitride films the median was 0.8 too, but that range was 0.5 to 1.6, and it predicted the changes between one laboratory's films no better than assuming none. In–Zn and In–Ga–Zn oxides read 0.45 to 0.75, and no oxide of Hf or Zr could be checked. Other temperatures are nearly unchecked, and the cold values can be much lower still, as Si₃N₄'s was at 100 K.", "numerical_tests": "In tests on three to fourteen oxide cells each, other k-points, a higher cutoff or HSE06 moved the value at 300 K by under 2%. Twice the atoms moved Al₂O₃'s by 2%, and SiO₂'s by −1 ± 8%. VASP's force constants, with our own sum, agreed within 3% in two cells.", "cautions": ["Some of these results are doubtful; see the notes after them."], "at_300_k_w_per_m_k": 0.944, "its_standard_error_over_the_cells": 0.02, "by_cell_at_300_k_w_per_m_k": {"1": 0.9, "2": 0.906, "3": 0.952, "4": 0.973, "5": 1.01, "6": 0.915}, "thermal_diffusivity_at_300_k_mm2_per_s": 0.432, "by_temperature_w_per_m_k": {"100 K": 0.447, "150 K": 0.638, "200 K": 0.775, "250 K": 0.872, "300 K": 0.944, "400 K": 1.04, "500 K": 1.09, "600 K": 1.12}, "notes_on_the_results": {"cautions": ["In cell 5, some interpolated modes away from Γ are imaginary, and are left out.", "In cell 5, halving or doubling the Gaussian changes the value at 100 K by 16%."]}}, "minimum_thermal_conductivity": {"method": "Cahill and Pohl's formula, for comparison, with the speeds of sound from Voigt's averages of VASP's r²SCAN+rVV10 elastic constants. For those a learned potential proposed how the ions follow a strain.", "known_error": "For about 75 oxides and nitrides, the value at 300 K was a median 1.0 times the measured one, and 0.7 to 1.6 for eight in ten. Such cells' Young's moduli average about a fifth under the measured ones, so the speeds are probably a tenth low.", "longitudinal_and_transverse_speeds_km_per_s": [6.32, 3.37], "at_300_k_w_per_m_k": 1.1, "at_high_temperature_w_per_m_k": 1.3}, "thermodynamics": {"method": "Our harmonic sums over the same r²SCAN+rVV10 modes of our DFT code, at constant volume.", "known_error": "They weren't checked against measurements. They leave out anharmonicity, expansion, the glass transition and the configurational entropy.", "heat_capacity_j_per_g_k": {"100 K": 0.224, "150 K": 0.358, "200 K": 0.469, "250 K": 0.559, "300 K": 0.63, "400 K": 0.731, "500 K": 0.795, "600 K": 0.836}, "vibrational_entropy_at_300_k_j_per_k_and_mole_of_atoms": 15.5, "zero_point_energy_mev_per_atom": 88.3}, "vibrations": {"method": "Our sums over the same harmonic r²SCAN+rVV10 modes and Allen–Feldman diffusivities of our DFT code, with the cells pooled. A participation ratio is 1 where all atoms share a mode's energy equally.", "known_error": "They weren't checked against measurements. In four cells of various glasses, VASP's wavenumbers agreed within about 5 cm⁻¹ (root mean square). So small a cell describes the lowest band poorly, and overstates a localised mode's participation ratio.", "columns": ["per cent of the modes", "their mean diffusivity in mm²/s", "per cent of the conductivity at 300 K", "their mean participation ratio at Γ", "per cent of the infrared intensity at Γ, by the Born charges of every cell"], "by_wavenumber_per_cm": {"0 to 100": [5.1, 0.869, 15.3, 0.25, 0.7], "100 to 200": [14.3, 0.57, 27.4, 0.36, 3.4], "200 to 300": [14.9, 0.45, 20.9, 0.46, 5.8], "300 to 400": [13.4, 0.388, 14.5, 0.46, 9.2], "400 to 500": [12.1, 0.346, 10.2, 0.42, 11.6], "500 to 600": [9.3, 0.287, 5.5, 0.35, 9.9], "600 to 700": [7.3, 0.229, 2.8, 0.28, 9.1], "700 to 800": [6.0, 0.166, 1.3, 0.19, 11.3], "800 to 900": [5.7, 0.152, 0.9, 0.13, 14.2], "900 to 1000": [6.4, 0.163, 0.8, 0.13, 11.4], "1000 to 1100": [3.8, 0.174, 0.4, 0.1, 9.0], "1100 to 1200": [1.4, 0.124, 0.1, 0.05, 3.9], "1200 to 1300": [0.2, 0.025, 0.0, 0.02, 0.6]}}, "dielectric_response": {"method": "Perturbation theory in r²SCAN+rVV10 by our DFT code, on a shifted 2×2×2 mesh, with the ions' part from the harmonic modes at Γ. One soft mode can dominate that part in a cell, so these are medians over every cell.", "known_error": "These weren't themselves checked against measurements. In 356 oxide cells both constants were a median 2% above those of a method in VASP, whose static constant erred by about 25% against measured oxides. That one was 1.6 to 1.8 times too high for five of nine films with much La or Zr, and only 0.4 to 0.6 of the four highest measured constants, those of Nb₂O₅, SrTa₂O₆, LaLuO₃ and a bismuth borate.", "electronic_dielectric_constant": 2.87, "static_dielectric_constant": 9.28, "mean_born_charges_e": {"Al": 2.76, "O": -1.87, "Si": 3.13, "Y": 3.61}}, "run_times": ["r²SCAN+rVV10 relaxation, perturbation theory with a field and Allen–Feldman sums in our DFT code, 6 runs (98 to 101 atoms): 366 to 419 s each on 16 vCPUs (AMD EPYC)."]}